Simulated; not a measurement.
{"formula": "MoSeS", "space_group": "P-3m1", "property": "spin–orbit splittings at the band edges", "method": {"name": "r²SCAN with spin–orbit coupling", "program": "dft", "known_error": "In our tests on 11 semiconductors with no atom heavier than tellurium, r²SCAN's split-off energies were typically 5% under the measured ones (in Carrier and Wei, arXiv:cond-mat/0403409), while its gaps are usually too narrow, and its spin splittings have had only one test against measurement (Sakano et al., arXiv:1205.3005)."}, "notes": ["The bands, and so the gap, were made self-consistent with spin–orbit coupling, with no atom moved.", "The crystal has an inversion, which with time reversal keeps every level twofold, so no band's spins are split.", "Coordinates of k are in the reciprocal axes of the conventional cell."], "caution": "The crystal's structure or ground state is in some doubt; see the notes after the results.", "values": {"r²SCAN_gap_without_the_coupling_eV": 0.85, "r²SCAN_gap_with_the_coupling_eV": 0.84, "valence_top_at": "Γ", "conduction_bottom_at": "near k = (0.18, 0.18, 0)", "valence_spin_splitting_meV": 0, "valence_spin_splitting_coefficient_α_eV_Å": 0, "conduction_spin_splitting_meV": 0, "conduction_spin_splitting_coefficient_α_eV_Å": 0}, "measured": ["Measured on MoSeS (P3m1): optical gap 1.78 eV (film, 1 layer, 0 K, photoluminescence of the neutral exciton).", "Measured on MoSSe (Janus 1H monolayer, P3m1): optical gap 1.75 eV (monolayer, 77 K, photoluminescence)."], "structure": {"cell": {"a": 3.238, "c": 12.775}, "sites": [["Mo", "2d", "1/3", "2/3", 0.2401], ["Se", "2d", "1/3", "2/3", 0.6276], ["S", "2d", "1/3", "2/3", 0.8791]], "relaxed_in": "r²SCAN+rVV10", "starting_structure": "a calculated one from the Open Quantum Materials Database"}, "ground_state": {"method": "r²SCAN+rVV10", "program": "dft", "energy_above_hull_meV_per_atom": 10, "magnetic_order": "none"}, "notes_on_the_results": {"notes": ["Without the coupling, neither edge is a threefold level that lies clear of the other bands, so no split-off energy is given.", "The remaining notes are on the crystal's structure and ground state.", "At its size, the gap in r²SCAN+rVV10 is typically 20 to 40% too narrow, by our tests, and can be under half the real one."]}, "run_times": {"this_property": ["r²SCAN single point, 2 runs (6 atoms): 5 s (98 k-points) and 9 s (432 k-points) on 4 vCPUs.", "r²SCAN single point with band energies, 3 runs (6 atoms, 225 k-points): from 5 s (bands at 21 k-points) to 13 s (bands at 179 k-points) on 4 vCPUs (AMD EPYC), summing to 26 s.", "r²SCAN+SOC single point with band energies (6 atoms, 225 k-points, with a search for the band edges over many further k-points): 9 s on 16 vCPUs (AMD EPYC).", "Together these used 5.1 vCPU-minutes."]}}